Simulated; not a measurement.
{"formula": "Pb4Ga4GeS12", "space_group": "P-42_1c", "property": "relaxed structure and formation energy", "method": {"name": "r²SCAN", "program": "dft", "known_error": "On compounds other than oxides and halides in our tests, it missed measured formation enthalpies by 0.06 eV per atom and volumes by 1.6% on average. Its competing phases and elements may have used any of our builds. Put on one zero, their energies agreed within 0.13 meV per atom in nine of ten, but about one magnetic run in fifty ended in another state."}, "notes": ["A learned potential took the relaxation's first steps, and DFT finished it. No distortion of lower symmetry was looked for, except any that an order of spins or orbitals brings, so the crystal may be unstable against one.", "The values with spin–orbit coupling rest on a further run, with no atom moved. All the others leave it out. In our tests on four compounds of Pb, formation energies lay 0.12 eV per atom below measured enthalpies on average without the coupling, and 0.03 below with it.", "The hull is built from a list of measured and predicted phases of these elements, in the same method. Most of those were relaxed by a learned potential and then loosely by DFT, which in a few left the potential's cell as it was.", "Without spin–orbit coupling, which lowers free atoms of Tl, Pb, Bi and Po, the cohesive energy is too high.", "A label such as S1 counts that element's sites, in the structure's order.", "Our list of phases has no other structure of this formula, so none was compared.", "The gap in r²SCAN is typically 20 to 30% too narrow, by our tests.", "With spin–orbit coupling a gap in r²SCAN is usually too narrow, so it needn't be nearer the real one than the gap without."], "caution": "Some of these results are doubtful; see the notes after them.", "values": {"formation_energy_eV_per_atom": -0.734, "energy_above_hull_meV_per_atom": 6, "cohesive_energy_eV_per_atom": 3.68, "band_gap_eV": 2.68, "gap_is_direct": false, "least_direct_gap_eV": 2.8, "density_g_per_cm3": 5.12, "volume_Å3_per_atom": 24.15, "magnetic_order": "none", "formation_energy_with_spin_orbit_eV_per_atom": -0.687, "band_gap_with_spin_orbit_eV": 2.4, "least_direct_gap_with_spin_orbit_eV": 2.52, "dimensions_of_bonding": 3, "is_polar": false, "nearest_neighbours_Å": {"Ge–S": 2.22, "Ga–S": 2.27, "Pb–S": 2.81}, "neighbours": {"Pb": "5 S at 2.81 to 3.20 Å [2 more S at 3.49 to 3.53 Å]", "Ga": "4 S (1 at 2.27, 2 at 2.28 and 1 at 2.29 Å) [GaS₄ tetrahedron, angles 105 to 115°]", "Ge": "4 S at 2.22 Å [GeS₄ tetrahedron, angles 100 to 114°]", "S1": "1 Ga at 2.28 Å and 3 Pb (1 at 2.81, 1 at 2.86 and 1 at 3.11 Å)", "S2": "1 Ge at 2.22 Å, 1 Ga at 2.27 Å (Ge–S–Ga 105°) and 1 Pb at 3.20 Å", "S3": "2 Ga at 2.28 and 2.29 Å (110° apart) and 1 Pb at 2.96 Å"}, "shortest_distances_of_other_pairs_Å": {"Pb–Ga": 3.52, "Ga–Ge": 3.57, "Ga–Ga": 3.75}, "lowest_mixture_of_other_formulas": [{"formula": "PbGa2S4", "space_group": "Fddd", "share_of_atoms": 0.667, "formation_energy_eV_per_atom": -0.817, "structure_is_from": "the Materials Project"}, {"formula": "Pb2GeS4", "space_group": "P2_1/c", "share_of_atoms": 0.333, "formation_energy_eV_per_atom": -0.587, "structure_is_from": "the Materials Project"}], "energy_above_that_mixture_meV_per_atom": 6}, "measured": ["Measured at an unlisted temperature: a = 12.673 Å and c = 6.128 Å (Chen et al., Inorganic Chemistry, 2013; COD 4335589). The relaxed volume is 3.1% larger. In the measured cell, the relaxed fractional coordinates put every atom within 0.07 Å of its measured place.", "Measured: band gap 2.35 eV (tetragonal, approximate).", "Measured: band gap 2.35 eV (optical spectrum).", "Measured: band gap 2.28 eV (optical absorption edge).", "Measured: density 5.281 g/cm³ (tetragonal, calculated from X-ray cell).", "Measured: volume 23.43 Å³/atom (293 K, diffraction)."], "structure": {"cell": {"a": 12.782, "c": 6.21}, "sites": [["Pb", "8e", 0.0079, 0.3166, 0.4057], ["Ga", "8e", 0.148, 0.764, 0.957], ["Ge", "2a", 0, 0, 0], ["S", "8e", 0.019, 0.6406, 0.9652], ["S", "8e", 0.0923, 0.0966, 0.2294], ["S", "8e", 0.1898, 0.7943, 0.3092]], "relaxed_in": "r²SCAN", "before_relaxation": {"source": "a measured one from the Crystallography Open Database", "space_group": "P-42_1c", "cell": {"a": 12.673, "c": 6.128}, "sites": [["Pb", "8e", 0.0106, 0.3139, 0.4118], ["Ga", "8e", 0.1482, 0.7645, 0.9509], ["Ge", "2a", 0, 0, 0], ["S", "8e", 0.0176, 0.6401, 0.9641], ["S", "8e", 0.0933, 0.0957, 0.2388], ["S", "8e", 0.1912, 0.797, 0.3044]]}}, "notes_on_the_results": {"notes": ["Through its 5 S, Pb shares edges with 1 Pb and 2 Ga, and corners with 4 Pb (Pb–S–Pb 97 to 110°), 2 Ga and 1 Ge. Through its 4 S, Ga shares edges with 2 Pb, and corners with 2 Pb, 2 Ga (Ga–S–Ga 110°) and 1 Ge. Through its 4 S, Ge shares corners with 4 Pb and 4 Ga.", "The formation energy is relative to fcc Pb, α-Ga, diamond Ge and orthorhombic S₈.", "The relaxed crystal is itself among the listed phases, one from the Materials Project, and the Materials Project or the COD lists a sample in its space group.", "No moments survive from a start with parallel spins.", "The band gap is indirect, from M to A. The least direct gap lies at A.", "Its band edges weren't searched for again with spin–orbit coupling, so its gap with that may be too wide."]}, "run_times": {"relaxation_and_ground_state": ["The learned potential PET-MAD, first guess at the structure, which DFT may not use (42 atoms): 26 s on 4 vCPUs (AMD EPYC).", "r²SCAN single point, 2 runs (42 atoms): 18 s (12 k-points, spin-polarised) and 20 s (54 k-points) on 16 vCPUs (AMD EPYC).", "r²SCAN single point (42 atoms, 8 k-points): 27 s on 4 vCPUs (AMD EPYC).", "r²SCAN relaxation (42 atoms, 12 k-points, 5 steps): 40 s on 16 vCPUs (AMD EPYC).", "r²SCAN single point with band energies, 3 runs (42 atoms, 12 k-points): from 17 s (bands at 9 k-points) to 57 s (bands at 35 k-points) on 16 vCPUs (AMD EPYC), summing to 2.0 min.", "r²SCAN+SOC single point with band energies (42 atoms, 8 k-points, bands at 11 k-points): 3.6 min on 16 vCPUs (AMD EPYC).", "Together these used 1.9 vCPU-hours."]}}